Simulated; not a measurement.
{"formula": "Sr2AlSbS5", "space_group": "Cmc2_1", "property": "second-order optical susceptibility", "method": {"name": "r²SCAN perturbation theory to third order, for the electrons at low frequency with the ions held", "program": "The DFT code, with our own scripts for the figures over directions", "known_error": "In our tests on 17 crystals with gaps over 1.5 eV in r²SCAN, a main entry was typically 15% from the one measured with infrared light and at worst 3 times it, in NaNO₂, and small entries were far rougher."}, "notes": ["The response has local fields but no excitons, and keeps r²SCAN's own gap, which is about 2.1 eV on its k-mesh, though a mesh can miss the band edges.", "d is half of χ⁽²⁾, in Voigt's notation with x, y and z along a, b and c. Symmetry, and Kleinman's at low frequency, gives the entries that aren't listed, and all change sign in the inverted crystal.", "A powder's d is Kurtz and Perry's root mean square over orientations, which ignores phase matching. The largest d is a size, without its sign.", "Miller's ratio is the powder's d over the cube of the mean linear susceptibility.", "The values leave out spin–orbit coupling.", "The remaining notes are on the crystal's structure and ground state.", "The gap in r²SCAN is typically 20 to 30% too narrow, by our tests."], "caution": "Some of these results are doubtful; see the notes after them.", "structure": {"cell": {"a": 3.947, "b": 17.549, "c": 12.576}, "sites": [["Sr", "4a", 0, 0.1116, 0], ["Sr", "4a", 0, 0.1286, 0.3516], ["Al", "4a", 0, 0.4531, 0.2649], ["Sb", "4a", 0, 0.2018, 0.6432], ["S", "4a", 0, 0.0147, 0.6783], ["S", "4a", 0, 0.2842, 0.9982], ["S", "4a", 0, 0.3272, 0.3044], ["S", "4a", 0, 0.3403, 0.6734], ["S", "4a", 0, 0.4911, 0.9226]], "relaxed_in": "r²SCAN", "starting_structure": "a calculated one from the Alexandria database"}, "values": {"powder_d_pm_per_V": 5.67, "largest_d_with_pump_and_harmonic_polarised_alike_pm_per_V": 7.22, "light_polarised_for_that_d": "at θ = 52° from z and φ = 90° from x", "d_pm_per_V": {"d32": 5.88, "d31": 5.0, "d33": 2.05}, "refractive_indices_for_light_polarised": {"along a": 2.63, "along b": 2.383, "along c": 2.363}, "miller_ratio_pm_per_V": 0.044}, "ground_state": {"method": "r²SCAN", "program": "dft", "energy_above_hull_meV_per_atom": 34, "magnetic_order": "none"}, "notes_on_the_results": {"notes": ["A vibration at Γ is imaginary, at 45i cm⁻¹, so in r²SCAN the crystal would distort, unless zero-point motion or heat holds it. The values are for the structure as it stands."]}, "run_times": {"this_property": ["r²SCAN DFPT Raman tensors and χ⁽²⁾ with their ground state (18 atoms, 24 k-points, 162-point k-mesh for the density and further k-points of its own for the field's response): 11 min on 16 vCPUs (Intel Xeon)."]}}